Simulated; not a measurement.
{"formula": "Ga4SnSe7", "space_group": "Pc", "property": "the gap and the moments in a hybrid functional", "method": {"name": "a hybrid functional, starting from the crystal as relaxed in r²SCAN+rVV10", "program": "dft", "settings": {"hybrid": "r2SCAN0"}, "run_in": "r²SCAN0", "as_run": ["The DFT code calculated the crystal as relaxed in r²SCAN+rVV10, with no atom moved, in r²SCAN0, which has 25% exact exchange at every range, with the rest of exchange and correlation from r²SCAN."], "in_general": "Bands and any moments are made self-consistent in the hybrid from the ground state's magnetic order, with atoms held and without spin–orbit coupling. The less a crystal screens, the more exact exchange it needs. In our tests against 125 nonmagnetic solids' measured gaps, HSE06 was mostly nearer where PBE0 gave under 5 eV, which averaged 0.5 too wide. PBE0 was nearer above. Beyond 6.5 eV both fell short. The DFT code gives the levels and the moments, and our own scripts find the band edges among them."}, "notes": ["The DFT code calculated the crystal as relaxed in r²SCAN+rVV10, with no atom moved, in r²SCAN0, which has 25% exact exchange at every range, with the rest of exchange and correlation from r²SCAN."], "values": {"band_gap_by_r²SCAN0_in_eV": 3.52}, "structure": {"cell": {"a": 7.592, "b": 6.676, "c": 13.044, "beta": 106.78}, "sites": [["Ga", "2a", 0, 0.0614, 0], ["Ga", "2a", 0.2489, 0.4238, 0.5076], ["Ga", "2a", 0.3726, 0.2476, 0.2429], ["Ga", "2a", 0.5031, 0.073, 0.0028], ["Sn", "2a", 0.847, 0.3685, 0.1936], ["Se", "2a", 0.0909, 0.0583, 0.194], ["Se", "2a", 0.2115, 0.2444, 0.9232], ["Se", "2a", 0.3727, 0.413, 0.695], ["Se", "2a", 0.487, 0.2683, 0.4393], ["Se", "2a", 0.6096, 0.0537, 0.1965], ["Se", "2a", 0.7293, 0.2676, 0.9535], ["Se", "2a", 0.9539, 0.2745, 0.4344]], "relaxed_in": "r²SCAN+rVV10", "starting_structure": "a measured one from the Crystallography Open Database"}, "notes_on_the_results": {"notes": ["Band gap (r²SCAN0): 3.52 eV, indirect, from the zone-boundary point k = (0.5, 0, 0) to Γ. The least direct gap is 3.65 eV, at Γ. r²SCAN+rVV10's own gap is 2.14 eV, and its least direct gap is 2.21 eV. Here k is in the reciprocal axes of the conventional cell."]}, "run_times": {"this_calculation": ["r²SCAN0 single point with band energies (24 atoms, 18 k-points, bands at 8 k-points): 2.0 min on 32 vCPUs (AMD EPYC)."]}}